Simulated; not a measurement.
{"formula": "Na2Cu2Zr3S8", "space_group": "C2/m", "property": "band gap", "method": {"name": "HSE06, without phonons or spin–orbit coupling, but for the values that name the coupling", "program": "dft", "known_error": "In our tests on nine compounds of Cu with an early transition metal, HSE06 was usually too wide, by 0.3 eV on average, and in two such oxides of Ag it was within 0.25."}, "notes": ["Coordinates of k are in the reciprocal axes of the conventional cell."], "values": {"band_gap_eV": 1.59, "gap_type": "indirect", "valence_top_at": "Γ", "conduction_bottom_at": "zone-boundary point k = (1, 0, 0)", "least_direct_gap_eV": 1.65, "least_direct_gap_at": "Γ", "band_gap_with_spin_orbit_eV": 1.59}, "structure": {"cell": {"a": 13.139, "b": 3.698, "c": 13.569, "beta": 110.53}, "sites": [["Na", "4i", 0.1603, 0, 0.789], ["Cu", "4i", 0.4464, 0, 0.8046], ["Zr", "2a", 0, 0, 0], ["Zr", "4i", 0.1584, 0, 0.3795], ["S", "4i", 0.1573, 0, 0.1863], ["S", "4i", 0.1942, 0, 0.5786], ["S", "4i", 0.3951, 0, 0.0564], ["S", "4i", 0.4841, 0, 0.6533]], "relaxed_in": "r²SCAN", "starting_structure": "a guess, made by putting other elements into another crystal's structure, and relaxing or resizing it with learned potentials"}, "ground_state": {"method": "r²SCAN", "program": "dft", "energy_above_hull_meV_per_atom": 0, "band_gap_eV": 0.97, "magnetic_order": "none"}, "notes_on_the_results": {"notes": ["Spin–orbit coupling doesn't change the gap in r²SCAN on this structure, and so is taken not to change HSE06's."]}, "run_times": {"this_property": ["HSE06 single point with band energies (15 atoms, 64 k-points, bands at 5 k-points): 30 s on 16 vCPUs (AMD EPYC).", "r²SCAN+SOC single point with band energies (15 atoms, 48 k-points, with a search for the band edges over many further k-points): 17 s on 16 vCPUs (AMD EPYC).", "Together these used 13 vCPU-minutes.", "Of these, the runs added for a study of the band edges with spin–orbit coupling (methods run: r²SCAN+SOC) used 4.5 vCPU-minutes.", "A calculation may also rest on runs that weren't added for it."]}}